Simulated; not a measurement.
{"formula": "Ba2Pt2Al", "space_group": "R-3m", "property": "magnetic ground state among collinear orders", "method": {"name": "r²SCAN+rVV10", "program": "dft", "known_error": "On metals with no moment on V to Ni or in an f shell in our tests, it told rightly whether a magnet has a net moment or is an antiferromagnet in 4 of 7, gave moments to 7 of 18 that have no magnetic order, and made weak magnets' moments several times too large. Its competing phases and elements may have used any of our builds. Put on one zero, their energies agreed within 0.13 meV per atom in nine of ten, but about one magnetic run in fifty ended in another state."}, "notes": ["The moments are spins alone, and a site's is that within a sphere whose radius is about 0.4 of its atom's shortest bond.", "The values with spin–orbit coupling rest on a further run, with no atom moved and the spins started along c. All the others leave it out.", "The polarisation is averaged over about 0.1 eV."], "caution": "Some of these results are doubtful; see the notes after them.", "structure": {"cell": {"a": 4.348, "c": 29.051}, "sites": [["Ba", "6c", 0, 0, 0.4258], ["Pt", "6c", 0, 0, 0.311], ["Al", "3a", 0, 0, 0]], "relaxed_in": "r²SCAN+rVV10", "starting_structure": "a calculated one from the Alexandria database"}, "values": {"magnetic_order": "ferromagnetic", "kind_of_order_is_decided_in_this_method": false, "net_moment_μB_per_formula_unit": 0.69, "magnetisation_T": 0.051, "site_moments_μB": {"Ba": 0.04}, "spin_polarisation_at_fermi_level_percent": 12, "with_spin_orbit": {"net_spin_moment_μB_per_formula_unit": 0.63}, "without_it_on_the_same_k_points": {"net_spin_moment_μB_per_formula_unit": 0.62}, "list_of_orders": [{"order": "parallel spins", "energy_meV_per_magnetic_atom": 0}, {"order": "no moments", "energy_meV_per_magnetic_atom": 12.9}]}, "ground_state": {"method": "r²SCAN+rVV10", "program": "dft", "energy_above_hull_meV_per_atom": 61}, "notes_on_the_results": {"notes": ["By their coarse meshes of k-points, the list's energies can be several meV off.", "In a separate calculation of its elastic constants at 0 K, a strain lowered the structure's energy, so it came out mechanically unstable. These values are for it undistorted.", "Another structure of this formula, one built by analogy with a form of Ca₂Pt₂Al, in space group C2/c, lies 29 meV per atom below the crystal.", "The magnetic order is undecided, since no order with opposed spins was tried. The values are for parallel spins. DFT often gives a metal weak moments that the real one lacks, so this one's may not be real.", "This is the lowest state found from two collinear starts. The list's distances and energies, per Ba, are from rougher runs with fewer k-points, on the structure relaxed from parallel spins. With the two compared states relaxed and with the full k-points, the best other state lies 12.5 meV per Ba higher. Most of the moment lies outside the spheres of the atoms that count as magnetic, so these energies aren't couplings between those atoms' spins."]}}